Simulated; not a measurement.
{"formula": "Ca3AsN", "space_group": "Pnma", "property": "Seebeck coefficient against doping and temperature", "of": {"carriers": "holes"}, "method": {"name": "Boltzmann equation at a constant relaxation time, on r²SCAN's bands with spin–orbit coupling", "program": "The DFT code and BoltzTraP2 26.3.1", "known_error": "In our only tests with gaps over 1 eV in r²SCAN, on three oxides and TiCoSb, whose gaps reach 2.2 eV, it fell short of all 14 measured coefficients, typically by a third. Our checks add no k-points between the lines that a note describes, so a value can occasionally be off by several times what they show, above all where many bands cross near an edge, as in a supercell."}, "notes": ["Each mass is that of one parabolic band with as many holes and the same conductivity or Seebeck coefficient.", "The values without an axis are for grains of all orientations side by side.", "While one sign of carrier conducts, the coefficient depends on how the relaxation time changes with energy, and not on its length. The second set of values has scattering in proportion to the density of states, which in doped crystals missed measurements by more, nearly always falling short, and sometimes had the wrong sign.", "Doping only moves the Fermi level in the static crystal's bands, which is crude at 10²¹ per cm³. Phonon drag and polarons are left out, and whether the crystal can be so doped or so heated isn't calculated.", "The remaining notes are on the crystal's structure and ground state.", "The gap in r²SCAN is typically 20 to 30% too narrow, by our tests."], "structure": {"cell": {"a": 6.699, "b": 9.502, "c": 6.701}, "sites": [["Ca", "4c", 0.0062, 0.25, 0.0396], ["Ca", "8d", 0.2186, 0.0204, 0.7186], ["As", "4c", 0.4834, 0.25, -0.0019], ["N", "4a", 0, 0, 0]], "relaxed_in": "r²SCAN", "starting_structure": "a measured one from the Crystallography Open Database"}, "values": {"net_doping_per_cm3": [1e+18, 1e+19, 1e+20, 1e+21], "seebeck_coefficient_microvolt_per_K": {"300 K": [438, 252, 111, 37], "600 K": [566, 371, 196, 72], "900 K": [636, 441, 253, 102]}, "seebeck_coefficient_with_scattering_by_density_of_states_microvolt_per_K": {"300 K": [345, 165, 48, 11], "600 K": [467, 274, 111, 24], "900 K": [538, 344, 164, 39]}, "seebeck_coefficient_by_axis_microvolt_per_K": {"a": {"300 K": [423, 240, 107, 37], "600 K": [558, 363, 191, 73], "900 K": [631, 437, 250, 104]}, "b": {"300 K": [451, 261, 116, 37], "600 K": [574, 378, 200, 70], "900 K": [640, 445, 256, 99]}, "c": {"300 K": [446, 257, 111, 37], "600 K": [568, 373, 196, 73], "900 K": [637, 442, 254, 104]}}, "conductivity_over_relaxation_time_1e18_per_ohm_m_s": {"300 K": [0.054, 0.52, 4.5, 34], "600 K": [0.045, 0.45, 4.2, 33], "900 K": [0.04, 0.4, 3.8, 31]}, "conductivity_over_relaxation_time_by_axis_1e18_per_ohm_m_s": {"a": {"300 K": [0.065, 0.61, 4.9, 35], "600 K": [0.05, 0.49, 4.4, 34], "900 K": [0.042, 0.42, 4.0, 32]}, "b": {"300 K": [0.047, 0.46, 4.3, 34], "600 K": [0.042, 0.42, 4.0, 33], "900 K": [0.038, 0.38, 3.7, 30]}, "c": {"300 K": [0.05, 0.5, 4.4, 33], "600 K": [0.044, 0.43, 4.1, 32], "900 K": [0.039, 0.38, 3.7, 30]}}, "undoped_seebeck_coefficient_microvolt_per_K": {"600 K": -127, "900 K": -105}, "undoped_seebeck_coefficient_with_scattering_by_density_of_states_microvolt_per_K": {"600 K": null, "900 K": null}, "undoped_seebeck_coefficient_by_axis_microvolt_per_K": {"a": {"600 K": null, "900 K": -54}, "b": {"600 K": null, "900 K": -180}, "c": {"600 K": -59, "900 K": -72}}, "undoped_conductivity_over_relaxation_time_1e18_per_ohm_m_s": {"600 K": 2.6e-05, "900 K": 0.0029}, "undoped_conductivity_over_relaxation_time_by_axis_1e18_per_ohm_m_s": {"a": {"600 K": 2.6e-05, "900 K": 0.0029}, "b": {"600 K": 2.9e-05, "900 K": 0.0031}, "c": {"600 K": 2.4e-05, "900 K": 0.0027}}, "undoped_carriers_of_each_sign_per_cm3": {"600 K": 260000000000000.0, "900 K": 3.1e+16}, "fermi_level_below_the_valence_band_top_eV": {"300 K": [-0.06, 0.01, 0.1, 0.33], "600 K": [-0.19, -0.07, 0.07, 0.32], "900 K": [-0.36, -0.18, 0.02, 0.3]}, "conductivity_mass_in_electron_masses": {"300 K": [0.52, 0.54, 0.63, 0.83], "600 K": [0.62, 0.63, 0.67, 0.86], "900 K": [0.71, 0.71, 0.74, 0.92]}, "seebeck_mass_in_electron_masses": {"300 K": [0.65, 0.69, 0.88, 1.2], "600 K": [0.88, 0.89, 1.0, 1.2], "900 K": [1.0, 1.0, 1.1, 1.2]}, "highest_power_factor_over_relaxation_time_1e10_W_per_m_K2_s": {"300 K": 6.2, "600 K": 20, "900 K": 34}, "doping_at_that_power_factor_per_cm3": {"300 K": 3e+20, "600 K": 4e+20, "900 K": 5e+20}, "seebeck_coefficient_at_that_power_factor_microvolt_per_K": {"300 K": 74, "600 K": 115, "900 K": 138}, "with_a_coefficient_of_at_least_100_microvolt_per_K": {"highest_power_factor_over_relaxation_time_1e10_W_per_m_K2_s": {"300 K": 5.8}, "doping_at_that_power_factor_per_cm3": {"300 K": 1e+20}, "seebeck_coefficient_at_that_power_factor_microvolt_per_K": {"300 K": 101}}, "gap_of_these_bands_eV": 1.24}, "ground_state": {"method": "r²SCAN", "program": "dft", "energy_above_hull_meV_per_atom": 0, "magnetic_order": "none"}, "notes_on_the_results": {"notes": ["The bands have a gap of 1.24 eV, against a gap of 1.26 eV without spin–orbit coupling.", "Within 0.3 eV of their top, the valence bands have maxima at Γ (one valley), at Γ (one valley, 0.03 eV lower) and at Γ (one valley, 0.12 eV lower).", "The sums count the calculated bands' states within 1.2 eV of the band edges, with BoltzTraP2's limit on the Fermi function's argument (fd._FD_XMAX) set to 60. For the second set, our script finds the mean squared velocity at each energy in bins of 0.005 meV, on up to eight randomly shifted k-meshes.", "BoltzTraP2 interpolated the bands from 315 k-points that symmetry leaves distinct, and misses further points near the edges by about 1 meV. The crystal's lattice planes lie up to 9.5 Å apart, so each k-point near a band edge was put on a line of 12 across the zone, at right angles to those planes. As a check, the sums were repeated with lines of half as many, and with a Fourier series that is smoother from one line to the next, each time with other random shifts. That changes the given tables of Seebeck coefficients and conductivities by 5% or less, with a coefficient's size taken as at least 86 μV/K and at most 500. Any that it changes by over 5%, or doesn't give, is null, as is an axis's coefficient wherever its conductivity is. So is any mass or power factor that rests on one, or itself changes by over 10%, or whose best doping isn't settled.", "The undoped values hang on the gap, and the coefficient above all on the assumption that electrons and holes have the same relaxation time. At 600 and 900 K they hold only for a perfect crystal, since a real one's defects can outnumber so few carriers. At 300 K so few carriers cross the gap that they aren't given.", "The highest power factor is sought among the dopings of 10¹⁷ to 10²¹ per cm³ that give the coefficient the carriers' own sign, and leave the Fermi level within 0.5 eV of the gap. At 300 K its coefficient is under 100 μV/K in size, so the carriers' own conduction of heat would leave a poor thermoelectric."]}, "run_times": {"this_property": ["r²SCAN+SOC single point with band energies, 3 runs (20 atoms, 24 k-points): from 36 s (bands at 26 k-points) to 54 s (bands at 55 k-points) on 16 vCPUs (AMD EPYC), summing to 2.3 min.", "r²SCAN+SOC single point with band energies, 2 runs (20 atoms, 24 k-points): 3.3 min (bands at 109 k-points) and 5.6 min (bands at 110 k-points) on 16 vCPUs (Intel Xeon).", "BoltzTraP2, band interpolation and Boltzmann transport, 3 runs (20 atoms, 14 bands): from 8 s to 10 s (both of those: 315 irreducible k-points) on 4 vCPUs (AMD EPYC), summing to 28 s.", "BoltzTraP2, band interpolation and search for valleys (20 atoms, 14 bands, 102 irreducible k-points): 2 s on 4 vCPUs (AMD EPYC).", "Together these used 3.0 vCPU-hours."]}}